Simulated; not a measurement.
{"series": "The resistance of the Σ5 (430)/(100)[001] asymmetric tilt boundary in cubic conductors", "what_changes": "the conductor, and with it any crystal structure and the boundary's lowest form, such as which element lies on its plane", "about": "These values are gathered from the members' own records, and the series may have further members that aren't given here. A pair of members is compared in the methods that have both. The methods disagree on it if two put it in opposite orders, each by more than any stated margin, and it's otherwise too close to tell if one is within that margin. Signs are counted likewise. A percentage is null where the mean size is within the margin. Agreement between methods doesn't show that they're right.", "quantities": [{"quantity": "the specific resistance at 300 K, in fΩ m²", "methods_and_checks": [{"for": ["Cu (fcc)", "Ag (fcc)", "Al (fcc)", "Mo (bcc)", "Nb (bcc)", "Rh (fcc)"], "about": "Landauer transmission from plane-wave DFT, in r²SCAN, PBEsol and LAK (the meta-GGA of Lebeda, Aschebrock and Kümmel), across one flat, ordered boundary that r²SCAN relaxed from potentials' proposals. The resistance leaves out the perfect crystals' ballistic one. This method missed its lab check. As a share of what measured polycrystals show for each boundary crossed, which is itself uncertain by up to twofold, the median resistance of clean coincidence boundaries was about 90% in Al, 20% in Cu and 20% in Ni. Against less certain measurements it was about 50% in Au and 80% in Mo. Aluminium's coherent twin resisted 9 times as much as in its one measurement, in each of two programs. Earlier studies by this method missed too, as real boundaries in bulk metals resisted more than the calculated ones."}, {"for": ["Au (fcc)", "Ir (fcc)", "Ta (bcc)", "W (bcc)"], "about": "Landauer transmission from plane-wave DFT, in r²SCAN, PBEsol, LAK (the meta-GGA of Lebeda, Aschebrock and Kümmel) and PBEsol+SOC (with spin–orbit coupling), across one flat, ordered boundary that r²SCAN relaxed from potentials' proposals. The resistance leaves out the perfect crystals' ballistic one. This method missed its lab check. As a share of what measured polycrystals show for each boundary crossed, which is itself uncertain by up to twofold, the median resistance of clean coincidence boundaries was about 90% in Al, 20% in Cu and 20% in Ni. Against less certain measurements it was about 50% in Au and 80% in Mo. Aluminium's coherent twin resisted 9 times as much as in its one measurement, in each of two programs. Earlier studies by this method missed too, as real boundaries in bulk metals resisted more than the calculated ones."}, {"for": ["Co (fcc)"], "about": "The resistance leaves out the perfect crystals' ballistic one. In a magnet each spin's resistance is found alone, and the two are combined in parallel. This method missed its lab check. As a share of what measured polycrystals show for each boundary crossed, which is itself uncertain by up to twofold, the median resistance of clean coincidence boundaries was about 90% in Al, 20% in Cu and 20% in Ni. Against less certain measurements it was about 50% in Au and 80% in Mo. Aluminium's coherent twin resisted 9 times as much as in its one measurement, in each of two programs. Earlier studies by this method missed too, as real boundaries in bulk metals resisted more than the calculated ones."}, {"for": ["CoAl (CsCl type)"], "about": "The resistance leaves out the perfect crystals' ballistic one. We found no usable measurement of the resistance of a boundary or fault in such a compound. On elemental metals' clean boundaries this method missed its lab check, as in earlier studies, since real polycrystals resisted up to several times as much."}, {"for": ["CoSi2 (fluorite)"], "about": "Landauer transmission from plane-wave DFT, in r²SCAN, PBEsol and LDA, across one flat, ordered boundary that r²SCAN relaxed from potentials' proposals. The resistance leaves out the perfect crystals' ballistic one. We found no usable measurement of the resistance of a boundary or fault in such a compound. On elemental metals' clean boundaries this method missed its lab check, as in earlier studies, since real polycrystals resisted up to several times as much."}, {"for": ["IrAl (CsCl type)"], "about": "Landauer transmission from plane-wave DFT, in r²SCAN, PBEsol, LAK (the meta-GGA of Lebeda, Aschebrock and Kümmel) and PBEsol+SOC (with spin–orbit coupling), across one flat, ordered boundary that r²SCAN relaxed from potentials' proposals. The resistance leaves out the perfect crystals' ballistic one. We found no usable measurement of the resistance of a boundary or fault in such a compound. On elemental metals' clean boundaries this method missed its lab check, as in earlier studies, since real polycrystals resisted up to several times as much."}, {"for": ["NiAl (CsCl type)", "NiSi2 (fluorite)", "RhAl (CsCl type)", "RuAl (CsCl type)", "TiN (rock salt)"], "about": "Landauer transmission from plane-wave DFT, in r²SCAN, PBEsol and LAK (the meta-GGA of Lebeda, Aschebrock and Kümmel), across one flat, ordered boundary that r²SCAN relaxed from potentials' proposals. The resistance leaves out the perfect crystals' ballistic one. We found no usable measurement of the resistance of a boundary or fault in such a compound. On elemental metals' clean boundaries this method missed its lab check, as in earlier studies, since real polycrystals resisted up to several times as much."}, {"for": ["Pd (fcc)"], "about": "The resistance leaves out the perfect crystals' ballistic one. This method missed its lab check. As a share of what measured polycrystals show for each boundary crossed, which is itself uncertain by up to twofold, the median resistance of clean coincidence boundaries was about 90% in Al, 20% in Cu and 20% in Ni. Against less certain measurements it was about 50% in Au and 80% in Mo. Aluminium's coherent twin resisted 9 times as much as in its one measurement, in each of two programs. Earlier studies by this method missed too, as real boundaries in bulk metals resisted more than the calculated ones."}], "members": [{"member": "Cu (fcc)", "r²SCAN": 0.213, "PBEsol": 0.213, "LAK": 0.219}, {"member": "Ag (fcc)", "r²SCAN": 0.209, "PBEsol": 0.225, "LAK": 0.199}, {"member": "Al (fcc)", "r²SCAN": 0.414, "PBEsol": 0.374, "LAK": 0.423}, {"member": "Au (fcc)", "r²SCAN": 0.279, "PBEsol": 0.296, "LAK": 0.26, "PBEsol+SOC": 0.322}, {"member": "Co (fcc)"}, {"member": "CoAl (CsCl type)"}, {"member": "CoSi2 (fluorite)", "note": "In PBEsol and LDA: the program warned of lost moment.", "r²SCAN": 2.5, "PBEsol": 2.51, "LDA": 2.48}, {"member": "Ir (fcc)", "note": "In PBEsol+SOC: the program didn't reach its target for the k-points. In the transmission's longer slab r²SCAN leaves a force of 0.12 eV/Å on a relaxed atom.", "r²SCAN": 0.75, "PBEsol": 0.743, "LAK": 0.783, "PBEsol+SOC": 0.771}, {"member": "IrAl (CsCl type)", "note": "In r²SCAN, PBEsol, LAK and PBEsol+SOC: a crystal's potential in the slab strays from its bulk's by over 0.15 eV somewhere, so the slab may be too short. In the transmission's longer slab r²SCAN leaves a force of 0.19 eV/Å on a relaxed atom.", "r²SCAN": 7.75, "PBEsol": 7.03, "LAK": 9.15, "PBEsol+SOC": 8.22}, {"member": "Mo (bcc)", "note": "In the transmission's longer slab r²SCAN leaves a force of 0.13 eV/Å on a relaxed atom.", "r²SCAN": 0.943, "PBEsol": 0.902, "LAK": 0.997}, {"member": "Nb (bcc)", "note": "The bicrystal in which it was searched was distorted even in its grains' middles, so thicker grains may have another form.", "r²SCAN": 0.62, "PBEsol": 0.595, "LAK": 0.648}, {"member": "NiAl (CsCl type)", "r²SCAN": 0.951, "PBEsol": 0.914, "LAK": 0.99}, {"member": "NiSi2 (fluorite)", "note": "In the transmission's longer slab r²SCAN leaves a force of 0.12 eV/Å on a relaxed atom.", "r²SCAN": 3.27, "PBEsol": 2.7, "LAK": 3.73}, {"member": "Pd (fcc)"}, {"member": "Rh (fcc)", "note": "In the transmission's longer slab r²SCAN leaves a force of 0.11 eV/Å on a relaxed atom.", "r²SCAN": 0.495, "PBEsol": 0.512, "LAK": 0.475}, {"member": "RhAl (CsCl type)", "r²SCAN": 4.06, "PBEsol": 3.8, "LAK": 4.52}, {"member": "RuAl (CsCl type)", "r²SCAN": 1.96, "PBEsol": 1.8, "LAK": 2.16}, {"member": "Ta (bcc)", "r²SCAN": 0.783, "PBEsol": 0.722, "LAK": 0.872, "PBEsol+SOC": 0.734}, {"member": "TiN (rock salt)", "note": "In the transmission's longer slab r²SCAN leaves a force of 0.22 eV/Å on a relaxed atom.", "r²SCAN": 1.78, "PBEsol": 1.69, "LAK": 1.82}, {"member": "W (bcc)", "note": "In the transmission's longer slab r²SCAN leaves a force of 0.12 eV/Å on a relaxed atom.", "r²SCAN": 1.43, "PBEsol": 1.31, "LAK": 1.7, "PBEsol+SOC": 1.55}]}]}